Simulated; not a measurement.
{"formula": "Co5RhAl6", "space_group": "Cmmm", "property": "Bader charges", "method": {"name": "r²SCAN, with Bader's analysis of the density", "program": "our DFT code", "known_error": "In our tests on over 100 crystals, our DFT code's and VASP's mean charges of an element differed by 0.01 e in the median, and by about 0.3 e at most, in perchlorates, where our DFT code's match a calculation with all the electrons."}, "notes": ["Sites are numbered by element in the order of the structure's list, and are given only where an element's atoms differ by 0.05 e or more.", "A Bader charge is not an oxidation state: in a salt it's usually smaller, and in an alloy it also counts how the atoms share the space.", "Our own script averages the atoms' charges, and gives any maximum of the density on a bond between two like atoms of a non-metal or metalloid to those atoms.", "Electrons between the atoms, as in an electride, count as an atom's unless the density has a maximum there.", "The remaining notes are on the crystal's structure and ground state.", "r²SCAN puts the magnetic metals Cr, Fe and Co too low in energy beside many of their compounds, so one that has been made can seem unstable, most of all where that element is among its competing phases.", "r²SCAN can give a metal moments that are too large, or that the real one lacks, and can choose the wrong order."], "caution": "The crystal's structure or ground state is in some doubt; see the notes after the results.", "values": {"mean_charges_e": {"Co": -1.87, "Rh": -2.77, "Al": 2.02}, "charges_of_unlike_sites_e": {"Co1": -1.75, "Co2": -2.11, "Co3": -1.69}, "mean_basin_volumes_Å3": {"Co": 17.6, "Rh": 22.8, "Al": 5.1}}, "structure": {"cell": {"a": 4.064, "b": 12.198, "c": 5.69}, "sites": [["Co", "2a", 0, 0, 0], ["Co", "4i", 0, 0.3334, 0], ["Co", "4j", 0, 0.3329, 0.5], ["Rh", "2d", 0, 0, 0.5], ["Al", "4l", 0, 0.5, 0.2425], ["Al", "8n", 0, 0.1693, 0.2467]], "relaxed_in": "r²SCAN", "starting_structure": "a calculated one from the Alexandria database"}, "ground_state": {"method": "r²SCAN", "program": "our DFT code", "energy_above_hull_meV_per_atom": 13, "magnetic_order": "antiferromagnetic", "kind_of_order_is_decided_in_this_method": false}, "notes_on_the_results": {"notes": ["The remaining notes are on the crystal's structure and ground state.", "The magnetic order is undecided, since the lowest states are too close to rank with confidence.", "In its magnetic order, a distortion strains the crystal by up to 1.2%, which is averaged out in the structure that is given."]}, "run_times": {"this_property": ["Our DFT code, r²SCAN single point with Bader charges (24 atoms, 288 k-points, spin-polarised): 1.7 min on 16 vCPUs (AMD EPYC)."]}}